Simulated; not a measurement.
{"formula": "V3Cr2Ru3", "space_group": "Immm", "property": "magnetocrystalline anisotropy and orbital moments", "method": {"name": "r²SCAN with spin–orbit coupling, in the projected form, by second variation, summed by tetrahedra", "program": "dft", "known_error": "On 20 ferromagnetic metals in our tests, given their measured structures and orders, it had the measured easy direction for 16 and the anisotropy constant within a factor of two for 10, but another order can reverse its sign. r²SCAN has no unique form for spins that can tilt. On 60 random magnets with small cells, in the DFT code but with smearing, older PAW data and coarser k-meshes, the spin–orbit part in its multicollinear form, which we trust less, differed from the projected form's by a median of 21%, and had the other sign for 6. In the projected form, second variation came within 10% of self-consistent runs for 56 of the 58 of those that had both."}, "notes": ["The anisotropy is for 0 K, and includes the dipolar energy. We haven't tested the orbital moments against measurements.", "The remaining notes are on the crystal's structure and ground state.", "r²SCAN puts the magnetic metals Cr, Fe and Co too low in energy beside many of their compounds, so one that has been made can seem unstable, most of all where that element is among its competing phases.", "A non-collinear magnetic order, of which none was calculated, may be lower.", "r²SCAN can give a metal moments that are too large, or that the real one lacks, and can choose the wrong order."], "structure": {"cell": {"a": 2.971, "b": 4.214, "c": 16.983}, "sites": [["V", "2a", 0, 0, 0], ["V", "4j", 0.5, 0, 0.372], ["Cr", "4i", 0, 0, 0.2531], ["Ru", "2c", 0.5, 0.5, 0], ["Ru", "4j", 0.5, 0, 0.1212]], "relaxed_in": "r²SCAN", "starting_structure": "a calculated one from the Alexandria database"}, "values": {"anisotropy_constant_MJ_per_m3": 0.32, "anisotropy_energy_meV_per_magnetic_atom": 0.053, "easy_axis": "b", "hard_axis": "c", "direction_is_clear_of_the_k_point_error": true, "orbital_moments_μB": {"spins along b": {"V1": -0.011, "V2": -0.007, "Cr": 0.003, "Ru1": 0.027, "Ru2": 0.023}, "spins along a": {"V1": -0.005, "V2": -0.007, "Cr": -0.001, "Ru1": 0.017, "Ru2": 0.021}}}, "ground_state": {"method": "r²SCAN", "program": "dft", "energy_above_hull_meV_per_atom": 53, "magnetic_order": "antiferromagnetic"}, "notes_on_the_results": {"notes": ["In the calculated order, spins are opposed in all of the Cr–V2 pairs at 2.51 Å and in all of the Cr–Cr pairs at 2.58 Å. An element's sites are numbered as they come in the structure. The real crystal's pattern can be another.", "Spin–orbit coupling is added to the collinear state by second variation. In r²SCAN the spin moments within atomic spheres are V1 ±0.43, V2 ±0.99, Cr ±2.30, Ru1 ±0.24, Ru2 ±0.20 μB. The magnetic atoms are taken to be those of V2 and Cr.", "The easiest direction is b. Spins along a cost 0.053 meV per magnetic atom more, and along c, the hardest, 0.155. The barrier between the first two is K = 0.317 MJ/m³, to within about 0.028 from the k-points and how they are summed.", "In meV per magnetic atom, the energy along a less that along b is made of +0.074 from spin–orbit coupling in second variation with smearing, −0.008 from removing the smearing and −0.014 from the dipolar fields between the atoms (without a sample's shape). Half the change in each element's spin–orbit energy is V −0.005, Cr −0.006, Ru +0.086. That splits what two elements cause together equally between them, and would add up to the first part if second order were exact.", "Orbital moments are means over a site's atoms, projected on orthogonalised (Löwdin) atomic orbitals, in second variation, and positive where parallel to the atom's spin.", "The dipolar part is summed over the spin density of the run without spin–orbit coupling. It leaves out each atom's field on itself, taking an atom to be all the points that lie nearest to it.", "In its projected form, r²SCAN sees the spin density only along the direction that is being tested, so a tilt of the spins away from that direction has no exchange field.", "The finest k-mesh has 1,600 points. The directions' energies are summed on it by tetrahedra, which have no smearing but converge more slowly with the k-mesh. The density, the spin and orbital moments and the elements' shares have a Gaussian smearing of 0.1 eV. The PAW data and the cutoff, of 528 eV, are the defaults of the DFT code."]}, "run_times": {"this_property": ["r²SCAN single point (16 atoms, 200 k-points, spin-polarised): 40 s on 8 vCPUs (Intel Xeon).", "NumPy and SciPy, dipolar sum over the spin density: 8 s on 8 vCPUs (Intel Xeon).", "r²SCAN single point with force-theorem magnetic anisotropy, continued from the converged state (16 atoms, 200 k-points, 1,600-point k-mesh for the non-self-consistent bands, spin-polarised): 11 min on 8 vCPUs (Intel Xeon).", "Together these used 92 vCPU-minutes."]}}